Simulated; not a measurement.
{"formula": "MnBe2", "space_group": "P6_3/mmc", "property": "surface energy and work function", "of": {"face": "(1 0 -1 0)", "terminations": ["2 Be, with 2 Be at 0.63 Å and 2 Be at 1.26 Å beneath it as cut", "Mn2Be, with Mn2Be at 1.24 Å beneath it as cut"]}, "method": {"name": "r²SCAN on a slab", "program": "dft", "known_error": "In our r²SCAN tests on four faces of Fe and Ni, work functions were 0.25 to 1.0 eV too low, and Fe's mean surface energy matched measurement; other magnets' are untested."}, "notes": ["The slab was started in the crystal's magnetic order, and no other was tried at the face.", "The surface stress is rough: in our test on one face of a metal, it went from 0.8 to 1.9 N/m with the mesh and the thickness.", "The moments are sizes, for each element's outermost atoms, however deep those lie. Each is within a sphere whose radius is about 0.4 of its atom's shortest bond, so a change in that bond at the face changes the value by that alone.", "The cut breaks 60.5 Mn–Be (2.50 to 2.54 Å), 20.2 Be–Be (2.15 to 2.18 Å) and 6.7 Mn–Mn (2.69 Å) bonds per nm², for the two new faces together.", "The slab's two sides differ, so its energy and stress are their means, and any pair of numbers is in the order of the terminations.", "The slab is bare and stoichiometric. A learned potential (PET-OMat) chose its cut and starting positions, from which r²SCAN relaxed it, with its middle held. A reconstruction may have been missed, and no other thickness was tried.", "The remaining notes are on the crystal's structure and ground state.", "r²SCAN can give a metal moments that are too large, or that the real one lacks, and can choose the wrong order.", "r²SCAN's large moments on Mn made several metals' volumes over 5% too large in our tests."], "caution": "The crystal's structure or ground state is in some doubt; see the notes after the results.", "values": {"mean_surface_energy_J_per_m2": 2.71, "work_function_eV": [4.97, 4.36], "mean_tensile_surface_stress_averaged_over_directions_N_per_m": 0.3, "outer_atoms_move_out_from_slab_middle_A": [{"Be": -0.17}, {"Be": -0.05, "Mn": -0.06}], "moment_within_spheres_of_topmost_atoms_μB": [{"Mn": 2.74}, {"Mn": 3.8}], "their_moment_within_spheres_in_the_crystal_μB": [{"Mn": 3.08}, {"Mn": 3.08}]}, "structure": {"cell": {"a": 4.31, "c": 6.971}, "sites": [["Mn", "4f", "1/3", "2/3", 0.063], ["Be", "2a", 0, 0, 0], ["Be", "6h", 0.8316, 0.6632, 0.25]], "relaxed_in": "r²SCAN", "starting_structure": "a calculated one from the Materials Project", "slab": {"atoms": 48, "thickness_A": 15.1, "surface_cell": {"a": 4.27, "b": 6.97, "gamma": 90.0}}}, "ground_state": {"method": "r²SCAN", "program": "dft", "energy_above_hull_meV_per_atom": 0, "magnetic_order": "antiferromagnetic"}, "notes_on_the_results": {"notes": ["Another cut of this face gives 2.62 J/m², as the mean of its two sides.", "Another cut of this face gives 2.75 J/m².", "The remaining notes are on the crystal's structure and ground state.", "In its magnetic order, a distortion strains the crystal by up to 1.0% and shifts atoms by up to 0.01 Å, which is averaged out in the structure that is given."]}, "run_times": {"this_property": ["The learned potential PET-OMat, first guess at the structure, which DFT may not use (24 atoms): 8 s on 4 vCPUs (AMD EPYC).", "The learned potential PET-OMat, screening and relaxations of candidate slabs, 4 runs: from 54 s (at most 96 atoms, 1 face) to 3.0 min (at most 96 atoms, 7 faces) on 16 vCPUs, summing to 8.0 min.", "r²SCAN relaxation in a fixed cell, 7 runs (spin-polarised, cell with vacuum, 5 steps): from 61 s (48 atoms, 45 k-points) to 4.7 min (96 atoms, 25 k-points) on 16 vCPUs (AMD EPYC), summing to 19 min.", "r²SCAN single point, 11 runs (spin-polarised): from 27 s (24 atoms, 936 k-points) to 5.3 min (96 atoms, 49 k-points, cell with vacuum) on 16 vCPUs (AMD EPYC), summing to 25 min.", "Together these used 14 vCPU-hours.", "These runs were for 7 cuts of its faces together."]}}